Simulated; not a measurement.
{"formula": "CrFe3", "space_group": "Pm-3n", "property": "Bader charges", "method": {"name": "r²SCAN, with Bader's analysis of the density", "program": "our DFT code", "known_error": "In our tests on over 100 crystals, our DFT code's and VASP's mean charges of an element differed by 0.01 e in the median, and by about 0.3 e at most, in perchlorates, where our DFT code's match a calculation with all the electrons."}, "notes": ["A Bader charge is not an oxidation state: in a salt it's usually smaller, and in an alloy it also counts how the atoms share the space.", "Our own script averages the atoms' charges, and gives any maximum of the density on a bond between two like atoms of a non-metal or metalloid to those atoms.", "Electrons between the atoms, as in an electride, count as an atom's unless the density has a maximum there.", "The remaining notes are on the crystal's structure and ground state.", "r²SCAN puts the magnetic metals Cr, Fe and Co too low in energy beside many of their compounds, so one that has been made can seem unstable, most of all where that element is among its competing phases.", "r²SCAN can give a metal moments that are too large, or that the real one lacks, and can choose the wrong order."], "structure": {"cell": {"a": 4.599}, "sites": [["Cr", "2a", 0, 0, 0], ["Fe", "6c", 0.25, 0, 0.5]], "relaxed_in": "r²SCAN", "starting_structure": "a calculated one from the Alexandria database"}, "values": {"mean_charges_e": {"Cr": 0.39, "Fe": -0.13}, "mean_basin_volumes_Å3": {"Cr": 11.4, "Fe": 12.4}}, "ground_state": {"method": "r²SCAN", "program": "our DFT code", "energy_above_hull_meV_per_atom": 100, "magnetic_order": "ferrimagnetic"}, "run_times": {"this_property": ["Our DFT code, r²SCAN single point with Bader charges (8 atoms, 11×11×11 k-mesh, spin-polarised): 68 s on 4 vCPUs (AMD EPYC)."]}}